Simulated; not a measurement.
{"formula": "PbH3SBr3", "space_group": "Cm", "property": "refractive index and optical absorption", "method": {"name": "r²SCAN with spin–orbit coupling, by independent particles, with the shift that would give HSE06's gap without the coupling, and without excitons, local fields or phonons", "program": "dft", "known_error": "In our tests it missed 15 measured gaps of compounds of Tl, Pb or Bi by 0.4 eV on average, mostly too low, and eight refractive indices were 4% too high."}, "notes": ["Each transition is smeared by 0.1 eV, which limits how well an onset is placed.", "Local fields would lower the index and the absorption most for light polarised perpendicular to its layers. In our tests on four layered semiconductors, that index less the one within the layers was 0.2 to 0.6 too high, so a large birefringence may be half the real one, and a small one many times too small or of the wrong sign.", "If this is a halide perovskite, its gap with the coupling is far too narrow: in our tests by 0.5 eV with germanium, and in static cubic cells by 1.1 to 2.1 with tin and 1.5 with lead.", "The remaining notes are on the crystal's structure and ground state.", "Without spin–orbit coupling, the gap in r²SCAN+rVV10 of a halide of Tl or Pb is typically about 10% too narrow.", "With spin–orbit coupling a gap in r²SCAN+rVV10 is usually too narrow, so it needn't be nearer the real one than the gap without."], "values": {"refractive_index_at_long_wavelengths": 2.13, "electronic_permittivity": 4.55, "refractive_index_at_589_nm": 2.26, "refractive_index_at_589_nm_by_polarisation": {"nearly perpendicular to the bc plane": 2.19, "along b": 2.26, "at 3° from c": 2.33}, "birefringence_at_long_wavelengths": 0.089, "birefringence_at_589_nm": 0.141, "abbe_number": 10, "onset_of_direct_absorption_at_1_per_μm_eV": 2.97, "onset_above_band_gap_eV": 0.22, "onset_of_direct_absorption_at_10_per_μm_eV": 3.24, "direct_absorption_at_589_nm_per_μm": 0, "efficiency_of_an_ideal_solar_cell_0.5_μm_thick_by_direct_absorption_percent": 4.5}, "structure": {"cell": {"a": 14.215, "b": 4.518, "c": 11.42, "beta": 90.95}, "sites": [["Pb", "2a", 0, 0, 0], ["Pb", "2a", 0.0073, 0, 0.4964], ["H", "2a", 0.2737, 0, 0.8849], ["H", "2a", 0.6925, 0, 0.3588], ["H", "4b", 0.2983, 0.2839, 0.2892], ["H", "4b", 0.3023, 0.2161, 0.7393], ["S", "2a", 0.2385, 0, 0.7701], ["S", "2a", 0.7374, 0, 0.2511], ["Br", "2a", 0.0654, 0, 0.25], ["Br", "2a", 0.3579, 0, 0.0504], ["Br", "2a", 0.3664, 0, 0.45], ["Br", "2a", 0.6311, 0, 0.9432], ["Br", "2a", 0.6458, 0, 0.5426], ["Br", "2a", 0.9349, 0, 0.7447]], "relaxed_in": "r²SCAN+rVV10", "starting_structure": "a calculated one from the Alexandria database"}, "ground_state": {"method": "r²SCAN+rVV10", "program": "dft", "energy_above_hull_meV_per_atom": 20, "magnetic_order": "none"}, "notes_on_the_results": {"notes": ["Every transition is moved up by 0.42 eV, which without the coupling would make the least direct gap 3.72 eV, as in HSE06. The coupling narrows r²SCAN's least direct gap by 0.78 eV, to 2.52 eV, which the shift makes 2.94 eV. It narrows r²SCAN's band gap by 0.78 eV, and the same change turns the 3.54 eV in HSE06 into 2.75 eV.", "Some polarisation reaches 1 per μm at 2.94 eV, and at 3.06 eV all of them do, a spread of 0.12 eV. The first polarisation lies at 4° from c and the last along b, 90° apart.", "Up to 10 eV, the mean ε₂, smoothed by 0.1 eV, has peaks of 5.1 at 4.7 eV and 6.8 at 6.3 eV.", "Sunlight (AM1.5G) offers 3.5 mA/cm² above the band gap of 2.75 eV, of which a film 500 nm thick on a mirror, with no reflection at its front, absorbs 2.0 by direct transitions. With only the radiative loss of a perfect absorber with that gap, a film's efficiency would be 4.5%.", "Without the coupling, by the same functional and shift, absorption would reach 1 per μm at 3.73 eV, which is 0.19 eV above its band gap of 3.54 eV; the spread between polarisations would be 0.44 eV; the index at 589 nm would be 2.18; the Abbe number would be 15.5; a film's efficiency would be 0.4%."]}, "run_times": {"this_property": ["r²SCAN single point (16 atoms, 24 k-points): 13 s on 4 vCPUs (Intel Xeon).", "r²SCAN single point (16 atoms, 108 k-points): 15 s on 16 vCPUs (Intel Xeon).", "r²SCAN single point with band energies, 3 runs (16 atoms, 24 k-points): from 13 s (bands at 45 k-points) to 20 s (bands at 80 k-points) on 16 vCPUs (Intel Xeon), summing to 52 s.", "HSE06 single point with band energies (16 atoms, 16 k-points, bands at 7 k-points): 27 s on 16 vCPUs (Intel Xeon).", "r²SCAN+SOC single point with band energies (16 atoms, 24 k-points, with a search for the band edges over many further k-points): 44 s on 16 vCPUs (Intel Xeon).", "r²SCAN+SOC single point with independent-particle optics (16 atoms, 48 k-points, 1,296-point k-mesh for the optics, 226 bands): 18 min on 16 vCPUs (Intel Xeon).", "r²SCAN single point with independent-particle optics (16 atoms, 48 k-points, 1,296-point k-mesh for the optics, 113 bands): 2.5 min on 16 vCPUs (Intel Xeon).", "r²SCAN single point with independent-particle optics (16 atoms, 48 k-points, 113 bands, k·p interpolation between the k-points): 2.1 min on 4 vCPUs (Intel Xeon).", "Together these used 6.2 vCPU-hours."]}}